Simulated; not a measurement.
{"formula": "Co3Ir", "space_group": "Pmmm", "property": "Bader charges", "method": {"name": "r²SCAN, with Bader's analysis of the density", "program": "our DFT code", "known_error": "In our tests on over 100 crystals, our DFT code's and VASP's mean charges of an element differed by 0.01 e in the median, and by about 0.3 e at most, in perchlorates, where our DFT code's match a calculation with all the electrons."}, "notes": ["Sites are numbered by element in the order of the structure's list, and are given only where an element's atoms differ by 0.05 e or more.", "A Bader charge is not an oxidation state: in a salt it's usually smaller, and in an alloy it also counts how the atoms share the space.", "Our own script averages the atoms' charges, and gives any maximum of the density on a bond between two like atoms of a non-metal or metalloid to those atoms.", "Electrons between the atoms, as in an electride, count as an atom's unless the density has a maximum there.", "The values leave out spin–orbit coupling.", "The remaining notes are on the crystal's structure and ground state.", "r²SCAN puts the magnetic metals Cr, Fe and Co too low in energy beside many of their compounds, so one that has been made can seem unstable, most of all where that element is among its competing phases.", "The magnetic orders were compared without spin–orbit coupling, which is strong on Ir, and can change which is lowest.", "r²SCAN can give a metal moments that are too large, or that the real one lacks, and can choose the wrong order."], "caution": "The crystal's structure or ground state is in some doubt; see the notes after the results.", "values": {"mean_charges_e": {"Co": 0.23, "Ir": -0.68}, "charges_of_unlike_sites_e": {"Co1": 0.15, "Co2": 0.26}, "mean_basin_volumes_Å3": {"Co": 10.5, "Ir": 16.5}}, "structure": {"cell": {"a": 2.632, "b": 3.532, "c": 5.17}, "sites": [["Co", "1a", 0, 0, 0], ["Co", "2t", 0.5, 0.5, 0.2372], ["Ir", "1c", 0, 0, 0.5]], "relaxed_in": "r²SCAN", "starting_structure": "a calculated one from the Alexandria database"}, "ground_state": {"method": "r²SCAN", "program": "our DFT code", "energy_above_hull_meV_per_atom": 45, "magnetic_order": "ferromagnetic"}, "notes_on_the_results": {"notes": ["The remaining notes are on the crystal's structure and ground state.", "Another structure of this formula, one built by analogy with a form of Mn₃Ir, in space group P6_3/mmc, lies 29 meV per atom below the crystal."]}, "run_times": {"this_property": ["Our DFT code, r²SCAN single point with Bader charges (4 atoms, 4,500 k-points, spin-polarised): 69 s on 16 vCPUs (Intel Xeon)."]}}